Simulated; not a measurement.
{"formula": "Sr2(VO)3(SeO3)5", "space_group": "Pnma", "property": "a calculation that gave no result", "of": "each d shell's own U and V, and the gap and moments with them", "method": {"name": "linear response for U and V, starting from the crystal as relaxed in r²SCAN+U (U = 1 eV on V)", "program": "dft", "settings": {"element": "V"}, "in_general": "U, the repulsion within a d shell, and V, that with the ligands' p shells, come from their occupations' response to shifted levels, self-consistently in PBEsol, on the ground state's structure and magnetic order. A U belongs to its functional and orbitals, here the 2+ ions'. Gaps missed measured ones by 0.7 eV on average. A 3d oxide's valence top can be falsely O p, as in LiCoO₂. The DFT code calculates the states, their responses and each U and V. Our own scripts take means, gaps and orbitals' shares from its outputs, and the middle of any V that it gives only as a range."}, "notes": ["Its times may leave out other runs that it had begun."], "structure": {"cell": {"a": 16.825, "b": 10.676, "c": 9.076}, "sites": [["Sr", "4c", 0.1906, 0.25, 0.1056], ["Sr", "4c", 0.2811, 0.25, 0.6421], ["V", "4c", 0.4781, 0.25, 0.5213], ["V", "8d", 0.1591, 0.5072, 0.4666], ["Se", "4c", 0.0615, 0.25, 0.5993], ["Se", "8d", 0.0476, 0.0193, 0.1816], ["Se", "8d", 0.1844, 0.5205, 0.8189], ["O", "4c", 0.0418, 0.25, 0.7785], ["O", "4c", 0.432, 0.25, 0.366], ["O", "8d", 0.0598, 0.1151, 0.0296], ["O", "8d", 0.086, 0.6028, 0.4551], ["O", "8d", 0.0913, 0.6151, 0.1174], ["O", "8d", 0.1231, 0.0855, 0.2795], ["O", "8d", 0.1311, 0.13, 0.5996], ["O", "8d", 0.2164, 0.5667, 0.646], ["O", "8d", 0.2395, 0.62, 0.9191], ["O", "8d", 0.248, 0.1052, 0.8581]], "relaxed_in": "r²SCAN+U (U = 1 eV on V)", "starting_structure": "a measured one from the Crystallography Open Database"}, "notes_on_the_results": {"notes": ["The calculation needed more memory than a run is given here."]}, "run_times": {"this_calculation": ["PBEsol+U+V self-consistent Hubbard parameters by DFPT with ground states and bands, out of memory (112 atoms, 2 k-points, 2-point q-mesh, spin-polarised): 6.1 h on 60 vCPUs (AMD EPYC)."]}}